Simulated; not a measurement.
{"formula": "Pd2CuZn", "space_group": "Fm-3m", "property": "Bader charges", "method": {"name": "r²SCAN, with Bader's analysis of the density", "program": "our DFT code", "known_error": "In our tests on over 100 crystals, our DFT code's and VASP's mean charges of an element differed by 0.01 e in the median, and by about 0.3 e at most, in perchlorates, where our DFT code's match a calculation with all the electrons."}, "notes": ["A Bader charge is not an oxidation state: in a salt it's usually smaller, and in an alloy it also counts how the atoms share the space.", "Our own script averages the atoms' charges, and gives any maximum of the density on a bond between two like atoms of a non-metal or metalloid to those atoms.", "Electrons between the atoms, as in an electride, count as an atom's unless the density has a maximum there."], "structure": {"cell": {"a": 6.001}, "sites": [["Pd", "8c", 0.25, 0.25, 0.25], ["Cu", "4a", 0, 0, 0], ["Zn", "4b", 0.5, 0.5, 0.5]], "relaxed_in": "r²SCAN", "starting_structure": "a calculated one from the Open Quantum Materials Database"}, "values": {"mean_charges_e": {"Pd": -0.36, "Cu": 0.21, "Zn": 0.51}, "mean_basin_volumes_Å3": {"Pd": 16.1, "Cu": 11.1, "Zn": 10.8}}, "ground_state": {"method": "r²SCAN", "program": "our DFT code", "energy_above_hull_meV_per_atom": 0, "magnetic_order": "none"}, "run_times": {"this_property": ["Our DFT code, r²SCAN single point with Bader charges (4 atoms, 16×16×16 k-mesh): 15 s on 4 vCPUs (AMD EPYC)."]}}